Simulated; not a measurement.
{"formula": "Au5Sn2Ge2", "space_group": "C2/m", "property": "plasma frequency and Fermi velocity", "method": {"name": "r²SCAN", "program": "The DFT code and BoltzTraP2 26.3.1", "known_error": "In our tests on 28 metals, its plasma frequencies missed the measured ones by 13% in the median and were mostly too high, most of all in the magnets Fe and FeSn, at 1.7 and 2.6 times the measured."}, "notes": ["BoltzTraP2 interpolated the bands from 2254 irreducible k-points. The sums over the Fermi surface are at 300 K, without spin–orbit coupling. The plasma frequency is Drude's, unscreened. All electrons are taken to have one mean free path λ, which isn't calculated. Correlations that make electrons heavier are left out."], "values": {"plasma_frequency_eV": 4.71, "rms_fermi_velocity_1e5_m_per_s": 7.63, "resistivity_times_mean_free_path_1e-16_ohm_m2": 18.1, "lowest_plasma_frequency_eV": 3.78, "highest_plasma_frequency_eV": 5.69, "resistivity_times_mean_free_path_along_best_axis_1e-16_ohm_m2": 12.7, "resistivity_times_mean_free_path_along_worst_axis_1e-16_ohm_m2": 26.1}, "structure": {"cell": {"a": 13.233, "b": 4.452, "c": 8.568, "beta": 128.79}, "sites": [["Au", "2a", 0, 0, 0], ["Au", "4i", 0.1204, 0, 0.702], ["Au", "4i", 0.3593, 0, 0.7403], ["Sn", "4i", 0.3697, 0, 0.0887], ["Ge", "4i", 0.1215, 0, 0.3988]], "relaxed_in": "r²SCAN", "starting_structure": "a calculated one from the Alexandria database"}, "ground_state": {"method": "r²SCAN", "program": "dft", "energy_above_hull_meV_per_atom": 86, "magnetic_order": "none"}, "notes_on_the_results": {"notes": ["The plasma frequency is 5.69 eV along b, 4.45 normal to the bc plane and 3.78 along c, with a root mean square of 4.71. On their own k-mesh, these sums have 0.32 states per eV and atom at the Fermi level.", "The resistivity times λ is 12.7 × 10⁻¹⁶ Ω m² along b, 20.4 at 6° from the normal to the bc plane and 26.1 at 6° from c, with a harmonic mean of 18.1."]}, "run_times": {"this_property": ["r²SCAN single point with band energies, 8 runs (9 atoms, 240 k-points): from 13 s (bands at 119 k-points) to 37 s (bands at 1,127 k-points) on 16 vCPUs, summing to 3.5 min.", "BoltzTraP2, band interpolation and Boltzmann transport, 4 runs (9 atoms, 6 bands): from 4 s (119 irreducible k-points) to 34 s (2,254 irreducible k-points) on 4 vCPUs (AMD EPYC), summing to 53 s.", "Together these used 59 vCPU-minutes."]}}